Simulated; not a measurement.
{"formula": "WS2", "space_group": "R3m", "property": "vacancy", "of": {"defect": "S vacancy", "site": ["S", "3a", 0, 0, 0.2499], "charge": 0}, "method": {"name": "r²SCAN+rVV10 supercell, relaxed in a fixed cell", "program": "dft", "known_error": "In 25 pure metals the vacancy's energy was 0.3 eV from the measured one on average and up to 1.1 eV off, and five vacancies other than O's in compounds with a gap were 0.2 to 1.1 eV too low; no alloy or metallic compound was checked, and of magnetic compounds only two oxides, whose O vacancies were 0.3 and 0.9 eV too high."}, "notes": ["It is in a supercell of 75 atoms that repeats every 11.1 Å.", "In the compound the chemical potential of S is at most its element's, and wherever it is lower, the vacancy costs less by as much.", "Only the neutral defect was calculated, though in a crystal with a gap a charged one may cost less.", "An element's sites are numbered in the order in which the structure lists them.", "The values leave out spin–orbit coupling.", "The remaining notes are on the crystal's structure and ground state.", "The gap in r²SCAN+rVV10 is typically 20 to 30% too narrow, by our tests.", "With spin–orbit coupling a gap in r²SCAN+rVV10 is usually too narrow, so it needn't be nearer the real one than the gap without."], "structure": {"cell": {"a": 3.172, "c": 18.713}, "sites": [["W", "3a", 0, 0, 0], ["S", "3a", 0, 0, 0.2499], ["S", "3a", 0, 0, 0.4168]], "relaxed_in": "r²SCAN+rVV10", "starting_structure": "a measured one from the Crystallography Open Database"}, "values": {"formation_energy_with_its_atom_put_in_its_element_eV": 3.21, "the_same_with_no_atom_moved_eV": 3.46, "element_as": "orthorhombic S₈ (space group Fddd)", "change_of_net_moment_muB": 0.0}, "ground_state": {"method": "r²SCAN+rVV10", "program": "dft", "energy_above_hull_meV_per_atom": 0, "magnetic_order": "none"}, "notes_on_the_results": {"notes": ["Of the sites that DFT relaxed, the cheapest is S1.", "Relaxing moves the nearest atoms: 3 W by 0.01 Å inwards on average.", "The crystal's gap in r²SCAN+rVV10 is 1.16 eV, and the vacancy leaves 4.0 empty states in it, about 0.8 eV above the valence band. Its filled levels lie in the valence band or near it, so any electrons that it frees have gone there.", "A learned potential (PET-OMat) gave DFT its first guesses, and found no other low minimum by pushing the atoms around this vacancy. Also relaxed: S2, 0.01 eV higher (its largest move is S's 0.11 Å)."]}, "run_times": {"this_property": ["The learned potential PET-OMat, relaxations of a supercell with a vacancy (74 atoms, 2 defect positions): 29 s on 16 vCPUs (Intel Xeon).", "r²SCAN+rVV10 relaxation in a fixed cell, 3 runs (4 k-points): from 50 s (75 atoms, 3 steps) to 63 s (74 atoms, 4 steps) on 16 vCPUs (AMD EPYC), summing to 2.9 min.", "r²SCAN+rVV10 single point, 6 runs (74 atoms): from 41 s to 1.7 min (both of those: 3×3×3 k-mesh) on 16 vCPUs, summing to 5.4 min.", "r²SCAN+rVV10 single point, 4 runs: from 2 s (3 atoms, 100 k-points) to 1.8 min (74 atoms, 4 k-points) on 4 vCPUs, summing to 3.7 min.", "Together these used 2.6 vCPU-hours.", "Its runs, timed or not, include those on the perfect crystal, but not any shared ones behind its element's energy."]}}